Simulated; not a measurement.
{"formula": "Ru3Sn7", "space_group": "Im-3m", "property": "shifts of the vibrations at Γ with pressure", "method": {"name": "harmonic modes at Γ, from force constants by perturbation theory in r²SCAN, in cells with 2% less and more volume, with the shape and atoms relaxed", "program": "The DFT code, with our own scripts for the modes and their slopes", "known_error": "In our only test on a metal, Sb, the slope was nearly twice the measured one, while in 14 insulators without moments, half of 62 measured slopes, all under 10 cm⁻¹ per GPa, were met within 0.4."}, "notes": ["A Grüneisen parameter is −d ln ν/d ln V, and a slope is that times the frequency over the bulk modulus, both at zero pressure and 0 K.", "In our tests, two codes' Grüneisen parameters differed by up to 0.15 for lines above 170 cm⁻¹, and mostly by up to 0.4 for those from 90 to 150, and none under 90 was compared. For a line near 90 cm⁻¹ that pressure softens fast, they were −5.9 and −4.4.", "In our tests on 20 non-magnetic metals in r²SCAN, 1.5 times the k-points along each axis changed the highest line's Grüneisen parameter by 3% or less in 18, and by 10 and 14% in the other two.", "The k-points can move a metal's low modes far: in our tests a denser mesh raised one by half in one metal, and made a large imaginary one real in another.", "The values leave out spin–orbit coupling."], "caution": "Some of these results are doubtful; see the notes after them.", "values": {"highest_mode_slope_cm-1_per_GPa": 4.3, "highest_mode_gruneisen_parameter": 2.22, "least_gruneisen_parameter_of_modes_from_50_cm-1": 0.7, "modes": [{"frequency_cm-1": 51, "symmetry": "A2u", "allowed_in": "neither Raman nor infrared", "gruneisen_parameter": 0.7, "slope_cm-1_per_GPa": 0.3, "kinetic_energy_and_motion": "Sn 100%"}, {"frequency_cm-1": 80, "symmetry": "T1g", "allowed_in": "neither Raman nor infrared", "gruneisen_parameter": 1.6, "slope_cm-1_per_GPa": 1.1, "kinetic_energy_and_motion": "Sn 100%"}, {"frequency_cm-1": 85, "symmetry": "T2u", "allowed_in": "neither Raman nor infrared", "gruneisen_parameter": 2.0, "slope_cm-1_per_GPa": 1.4, "kinetic_energy_and_motion": "Sn 99%"}, {"frequency_cm-1": 86, "symmetry": "T1g", "allowed_in": "neither Raman nor infrared", "gruneisen_parameter": 1.2, "slope_cm-1_per_GPa": 0.8, "kinetic_energy_and_motion": "Sn 84%, Ru 16%"}, {"frequency_cm-1": 103, "symmetry": "T2g", "allowed_in": "Raman", "gruneisen_parameter": 2.0, "slope_cm-1_per_GPa": 1.7, "kinetic_energy_and_motion": "Sn 99%"}, {"frequency_cm-1": 105, "symmetry": "T1u", "allowed_in": "infrared", "gruneisen_parameter": 0.9, "slope_cm-1_per_GPa": 0.8, "kinetic_energy_and_motion": "Sn 94%"}, {"frequency_cm-1": 107, "symmetry": "Eu", "allowed_in": "neither Raman nor infrared", "gruneisen_parameter": 2.5, "slope_cm-1_per_GPa": 2.2, "kinetic_energy_and_motion": "Sn 100%"}, {"frequency_cm-1": 119, "symmetry": "T1u", "allowed_in": "infrared", "gruneisen_parameter": 2.1, "slope_cm-1_per_GPa": 2.0, "kinetic_energy_and_motion": "Sn 73%, Ru 27%"}, {"frequency_cm-1": 120, "symmetry": "Eg", "allowed_in": "Raman", "gruneisen_parameter": 2.0, "slope_cm-1_per_GPa": 2.0, "kinetic_energy_and_motion": "Sn 77%, Ru 23%"}, {"frequency_cm-1": 125, "symmetry": "T2g", "allowed_in": "Raman", "gruneisen_parameter": 2.2, "slope_cm-1_per_GPa": 2.3, "kinetic_energy_and_motion": "Sn 100%"}, {"frequency_cm-1": 127, "symmetry": "A2g", "allowed_in": "neither Raman nor infrared", "gruneisen_parameter": 3.2, "slope_cm-1_per_GPa": 3.4, "kinetic_energy_and_motion": "Sn 100%"}, {"frequency_cm-1": 141, "symmetry": "T1u", "allowed_in": "infrared", "gruneisen_parameter": 1.4, "slope_cm-1_per_GPa": 1.6, "kinetic_energy_and_motion": "Sn 73%, Ru 27%"}, {"frequency_cm-1": 144, "symmetry": "T2u", "allowed_in": "neither Raman nor infrared", "gruneisen_parameter": 1.2, "slope_cm-1_per_GPa": 1.4, "kinetic_energy_and_motion": "Sn 70%, Ru 30%"}, {"frequency_cm-1": 156, "symmetry": "T2g", "allowed_in": "Raman", "gruneisen_parameter": 1.8, "slope_cm-1_per_GPa": 2.3, "kinetic_energy_and_motion": "Sn 83%, Ru 17%"}, {"frequency_cm-1": 170, "symmetry": "Eg", "allowed_in": "Raman", "gruneisen_parameter": 2.03, "slope_cm-1_per_GPa": 2.9, "kinetic_energy_and_motion": "Sn 100%"}, {"frequency_cm-1": 175, "symmetry": "T1g", "allowed_in": "neither Raman nor infrared", "gruneisen_parameter": 2.3, "slope_cm-1_per_GPa": 3.4, "kinetic_energy_and_motion": "Ru 84%, Sn 16%"}, {"frequency_cm-1": 178, "symmetry": "T1u", "allowed_in": "infrared", "gruneisen_parameter": 2.33, "slope_cm-1_per_GPa": 3.5, "kinetic_energy_and_motion": "Ru 59%, Sn 41%"}, {"frequency_cm-1": 192, "symmetry": "T2g", "allowed_in": "Raman", "gruneisen_parameter": 1.97, "slope_cm-1_per_GPa": 3.2, "kinetic_energy_and_motion": "Ru 82%, Sn 18%"}, {"frequency_cm-1": 193, "symmetry": "A1g", "allowed_in": "Raman", "gruneisen_parameter": 1.72, "slope_cm-1_per_GPa": 2.8, "kinetic_energy_and_motion": "Sn 99%"}, {"frequency_cm-1": 196, "symmetry": "T2u", "allowed_in": "neither Raman nor infrared", "gruneisen_parameter": 2.21, "slope_cm-1_per_GPa": 3.6, "kinetic_energy_and_motion": "Ru 69%, Sn 31%"}, {"frequency_cm-1": 203, "symmetry": "T1u", "allowed_in": "infrared", "gruneisen_parameter": 2.42, "slope_cm-1_per_GPa": 4.1, "kinetic_energy_and_motion": "Ru 54%, Sn 46%"}, {"frequency_cm-1": 225, "symmetry": "A1g", "allowed_in": "Raman", "gruneisen_parameter": 2.05, "slope_cm-1_per_GPa": 3.9, "kinetic_energy_and_motion": "Ru 99%"}, {"frequency_cm-1": 233, "symmetry": "Eg", "allowed_in": "Raman", "gruneisen_parameter": 2.22, "slope_cm-1_per_GPa": 4.3, "kinetic_energy_and_motion": "Ru 77%, Sn 23%"}], "bulk_modulus_GPa": 120}, "measured": ["Measured: bulk modulus 118.1 GPa (powder, synchrotron X-ray diffraction in a diamond anvil cell below 8 GPa)."], "structure": {"cell": {"a": 9.397}, "sites": [["Ru", "12e", 0.345, 0, 0], ["Sn", "12d", 0.25, 0, 0.5], ["Sn", "16f", 0.1606, 0.1606, 0.1606]], "relaxed_in": "r²SCAN", "starting_structure": "a measured one from the Crystallography Open Database"}, "ground_state": {"method": "r²SCAN", "program": "dft", "energy_above_hull_meV_per_atom": 0, "magnetic_order": "none"}, "notes_on_the_results": {"notes": ["If it's really a metal, free electrons largely hide the infrared lines.", "A separate calculation of its harmonic spectrum, by frozen waves, found no imaginary mode at its own wavevectors."]}, "run_times": {"this_property": ["r²SCAN relaxation in a fixed cell, 3 runs (20 atoms, 6×6×6 k-mesh): from 15 s (3 steps) to 20 s (4 steps) on 16 vCPUs (AMD EPYC), summing to 53 s.", "r²SCAN DFPT Γ-point phonons with their ground state, 3 runs (20 atoms, 6×6×6 k-mesh): 32 to 55 min each on 16 vCPUs (AMD EPYC), summing to 2.2 h.", "Together these used 36 vCPU-hours."]}}